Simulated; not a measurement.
{"formula": "HfRhPdZn", "space_group": "F-43m", "property": "relaxed structure and formation energy", "method": {"name": "r²SCAN", "program": "dft", "known_error": "On alloys and other crystals with few anions or none in our tests, it missed measured formation enthalpies by 0.05 eV per atom and volumes by 1.5% on average. Its competing phases and elements may have used any of our builds. Put on one zero, their energies agreed within 0.13 meV per atom in nine of ten, but about one magnetic run in fifty ended in another state."}, "notes": ["A learned potential took the relaxation's first steps, and DFT finished it. No distortion of lower symmetry was looked for, except any that an order of spins or orbitals brings, so the crystal may be unstable against one.", "The values with spin–orbit coupling rest on a further run, with no atom moved. All the others leave it out.", "The hull is built from a list of measured and predicted phases of these elements, in the same method. Most of those were relaxed by a learned potential and then loosely by DFT, which in a few left the potential's cell as it was.", "In our tests the cohesive energies of 22 transition metals missed by 0.4 eV per atom on average, and a compound carries its elements' errors in proportion.", "The states at the Fermi level are averaged over about 0.1 eV.", "Our list of phases has no other structure of this formula, so none was compared."], "values": {"formation_energy_eV_per_atom": -0.749, "energy_above_hull_meV_per_atom": 51, "cohesive_energy_eV_per_atom": 5.09, "band_gap_eV": 0.0, "states_at_fermi_level_per_eV_per_atom": 0.56, "unenhanced_sommerfeld_coefficient_mJ_per_K2_per_mol_of_atoms": 1.32, "density_g_per_cm3": 12.08, "volume_Å3_per_atom": 15.58, "magnetic_order": "none", "formation_energy_with_spin_orbit_eV_per_atom": -0.752, "band_gap_with_spin_orbit_eV": 0.0, "states_at_fermi_level_with_spin_orbit_per_eV_per_atom": 0.58, "dimensions_of_bonding": 3, "is_polar": false, "nearest_neighbours_Å": {"Hf–Rh": 2.72, "Pd–Zn": 2.72, "Rh–Zn": 2.72}, "neighbours": {"Hf": "4 Rh at 2.72 Å, 4 Pd at 2.72 Å and 6 Zn at 3.15 Å", "Rh": "4 Hf at 2.72 Å, 4 Zn at 2.72 Å and 6 Pd at 3.15 Å", "Pd": "4 Zn at 2.72 Å, 4 Hf at 2.72 Å and 6 Rh at 3.15 Å", "Zn": "4 Rh at 2.72 Å, 4 Pd at 2.72 Å and 6 Hf at 3.15 Å"}, "lowest_mixture_of_other_formulas": [{"formula": "HfPd2Zn", "space_group": "Pmmn", "share_of_atoms": 0.5, "formation_energy_eV_per_atom": -0.699, "structure_is_from": "OQMD"}, {"formula": "HfRh2Zn", "space_group": "Fm-3m", "share_of_atoms": 0.5, "formation_energy_eV_per_atom": -0.9, "structure_is_from": "the Materials Project"}], "energy_above_that_mixture_meV_per_atom": 51}, "structure": {"cell": {"a": 6.293}, "sites": [["Hf", "4a", 0, 0, 0], ["Rh", "4c", 0.25, 0.25, 0.25], ["Pd", "4d", 0.75, 0.75, 0.75], ["Zn", "4b", 0.5, 0.5, 0.5]], "relaxed_in": "r²SCAN", "before_relaxation": {"source": "a calculated one from the Open Quantum Materials Database", "space_group": "F-43m", "cell": {"a": 6.341}, "sites": [["Hf", "4a", 0, 0, 0], ["Rh", "4c", 0.25, 0.25, 0.25], ["Pd", "4d", 0.75, 0.75, 0.75], ["Zn", "4b", 0.5, 0.5, 0.5]]}}, "notes_on_the_results": {"notes": ["The formation energy is relative to hcp Hf, fcc Rh, fcc Pd (ferromagnetic in r²SCAN, unlike the real metal; the moments lower that metal by about 10 meV per Pd atom) and hcp Zn.", "No lower state came from starting with parallel or opposed spins."]}, "run_times": {"relaxation_and_ground_state": ["The learned potential PET-MAD, first guess at the structure, which DFT may not use (4 atoms): 15 s on 4 vCPUs (AMD EPYC).", "r²SCAN single point, 12 runs: from 5 s (4 atoms, 8×8×8 k-mesh, light settings) to 32 s (8 atoms, 256 k-points, spin-polarised, light settings) on 4 vCPUs (Intel Xeon), summing to 2.3 min.", "r²SCAN relaxation, 2 runs (4 atoms): 9 s (9×9×9 k-mesh, 5 steps) and 45 s (15×15×15 k-mesh, 4 steps) on 4 vCPUs (Intel Xeon).", "r²SCAN single point with band energies (4 atoms, 9×9×9 k-mesh, bands at 132 k-points): 8 s on 4 vCPUs (Intel Xeon).", "r²SCAN single point with density of states (4 atoms, 13×13×13 k-mesh): 18 s on 4 vCPUs (Intel Xeon).", "r²SCAN+SOC single point with density of states (4 atoms, 13×13×13 k-mesh): 11 s on 16 vCPUs (Intel Xeon).", "Together these used 19 vCPU-minutes."]}}